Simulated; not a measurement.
{"formula": "K2Au2P2Se6", "space_group": "C2/m", "property": "quasiparticle band gap", "method": {"name": "G₀W₀ from r²SCAN, without phonons or spin–orbit coupling, but for the values that name the coupling", "program": "dft", "known_error": "In our tests on 16 semiconductors with heavy atoms, none an oxide, G₀W₀ from r²SCAN missed the measured band gap by 0.2 eV on average without spin–orbit coupling, and by 0.13 with it."}, "notes": ["For the gap with spin–orbit coupling, each band edge is moved as the coupling moves it in r²SCAN.", "Excitons absorb light below this gap: by some tens of meV in a covalent semiconductor, by up to several tenths of an eV in an oxide, and by 1 to 4 eV where molecular ions or separate groups, such as NO₂⁻ or VO₄³⁻, hold them.", "The DFT code gives the quasiparticle levels, and our own scripts extrapolate them in plane waves and k-points and interpolate them onto a denser mesh of k-points.", "Coordinates of k are in the reciprocal axes of the conventional cell."], "structure": {"cell": {"a": 12.111, "b": 7.197, "c": 8.119, "beta": 115.47}, "sites": [["K", "4i", 0.2, 0, 0.7439], ["Au", "4g", 0, 0.2392, 0], ["P", "4i", 0.4767, 0, 0.3498], ["Se", "4i", 0.2822, 0, 0.1941], ["Se", "8j", 0.0759, 0.2463, 0.3283]], "relaxed_in": "r²SCAN+rVV10", "starting_structure": "a calculated one from the Materials Project"}, "values": {"band_gap_eV": 2.19, "gap_type": "indirect", "valence_top_at": "near k = (0.38, 0, −0.21)", "conduction_bottom_at": "near k = (0.36, 0, −0.55)", "least_direct_gap_eV": 2.29, "least_direct_gap_at": "near k = (0.35, 0, −0.49)", "numerical_error_eV": 0.06, "quasiparticle_weight_at_valence_top": 0.77, "quasiparticle_weight_at_conduction_bottom": 0.79, "gap_between_the_same_states_in_r²SCAN_eV": 1.27, "gap_between_the_same_states_with_bare_exchange_eV": 7.3, "band_gap_with_spin_orbit_eV": 2.16, "least_direct_gap_with_spin_orbit_eV": 2.27}, "measured": ["Measured: band gap 1.93 eV (powder, 295 K, diffuse reflectance absorption edge)."], "ground_state": {"method": "r²SCAN+rVV10", "program": "dft", "energy_above_hull_meV_per_atom": 0, "band_gap_eV": 1.24, "band_gap_with_spin_orbit_eV": 1.22, "magnetic_order": "none"}, "notes_on_the_results": {"notes": ["G₀W₀ starts from r²SCAN without rVV10, whose gap on this structure is 1.27 eV.", "At their nearest, the two edges' k-points lie 0.30 Å⁻¹ apart.", "On 36 k-points, with the screening and the empty bands cut off at 100 eV, G₀W₀'s gap is an unconverged 2.08 eV. Extrapolating the mesh, from 18 and 36 points, changes that by 0.00 eV. Extrapolating the basis, by runs with harder PAW files and cutoffs of up to 260 eV on a coarser mesh, and by a remainder that is fitted to higher cutoffs in small cells, changes it by +0.11 eV. An edge lies between the mesh's points, where the correction is interpolated. The numerical error is about ±0.06 eV, mostly from the basis."]}, "run_times": {"this_property": ["G₀W₀@r²SCAN quasiparticle energies with their ground state, 2 runs (12 atoms): 24 s (3 k-points, 3,122 bands, 260 eV screening cutoff) and 28 s (18 k-points, 806 bands, 100 eV screening cutoff) on 16 vCPUs.", "G₀W₀@r²SCAN quasiparticle energies with their ground state (12 atoms, 36 k-points, 806 bands, 100 eV screening cutoff): 18 s on 60 vCPUs (Intel Xeon).", "G₀W₀@r²SCAN quasiparticle energies with their ground state, 3 runs (12 atoms, 3 k-points): from 26 s (806 bands, 100 eV screening cutoff) to 90 s (1,618 bands, 165 eV screening cutoff) on 4 vCPUs (Intel Xeon), summing to 2.4 min.", "r²SCAN+rVV10 single point with band energies, 2 runs (12 atoms, 30 k-points): 18 s (bands at 5 k-points) and 19 s (bands at 15 k-points) on 4 vCPUs (Intel Xeon).", "r²SCAN single point, 2 runs (12 atoms): 13 s (30 k-points) and 25 s (135 k-points) on 4 vCPUs (AMD EPYC).", "r²SCAN single point with band energies (12 atoms, 30 k-points, bands at 70 k-points): 10 s on 16 vCPUs (AMD EPYC).", "r²SCAN single point with band energies, 2 runs (12 atoms, 30 k-points): 14 s (bands at 34 k-points) and 17 s (bands at 30 k-points) on 4 vCPUs (AMD EPYC).", "r²SCAN+SOC single point with band energies (12 atoms, 30 k-points, with a search for the band edges over many further k-points): 25 s on 16 vCPUs (Intel Xeon).", "r²SCAN single point with band energies (12 atoms, 30 k-points, bands at 3 k-points): 13 s on 4 vCPUs (Intel Xeon).", "Together these used 59 vCPU-minutes."]}}